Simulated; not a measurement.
{"series": "on α-cristobalite SiO₂(101) with 4.9 single silanols per nm²: a precursor of Sn binds at O–H and loses NMe₂ as HNMe₂", "what_changes": "the rest of the precursor", "about": "These values are gathered from the members' own records, and the series may have further members that aren't given here. A pair of members is compared in the methods that have both. The methods disagree on it if two put it in opposite orders, each by more than any stated margin, and it's otherwise too close to tell if one is within that margin. Signs are counted likewise. A percentage is null where the mean size is within the margin. Agreement between methods doesn't show that they're right.", "quantities": [{"quantity": "the adsorption energy, in eV", "methods_and_checks": ["Plane-wave PAW DFT on slabs in VASP 6.6.1, with no zero-point terms. A learned potential proposed the structures, r²SCAN+rVV10 converged them, and any other method is a single point on those. This sort of step missed our check against measurements. Against 4 measured apparent activation energies, of silanes with silica's OH and of water with Al–CH₃, with zero-point terms added, r²SCAN+rVV10 was off by 0.27 eV on average (31% of their mean size), and too low in 2. On the same structures the error was 0.26 eV (30%) in HSE06-D3(BJ), 0.28 eV (33%) in rev-vdW-DF2, 0.48 eV (56%) in RPBE. Of 5 differences over 0.3 eV between those cases, r²SCAN+rVV10 had the right sign in 3, and was off by 0.45 eV (55%) on average. One reference was measured in supercritical CO₂, and one is our slope through two measured rates. No barrier of a metal precursor, or on a nitride, was checked. As a rough test of energies, one molecule's ligand exchanges in r²SCAN+rVV10 released this share of a whole cycle's measured heat, which includes the film's condensation: 72% for Al₂O₃. These checks, and any counts of repeated searches, are from calculations in our DFT code, another code. On our DFT code's structures for 81 cases, VASP's barriers and energies differed from that code's by a mean 0.016 eV in r²SCAN+rVV10 (1.4% of their mean size), by 0.009 eV or less in HSE06-D3(BJ) and RPBE (under 1%), and by 0.031 eV in rev-vdW-DF2 (3%). In the 38 quickest of 64 cases that were repeated whole, r²SCAN+rVV10's values differed by a median 0.013 eV (1%). But three of those searches ended with another path or site, and had values up to fourfold, or 1.5 eV, apart. RPBE has no dispersion term, so can put a state that dispersion binds, as it does a large adsorbed molecule, far too high. The methods' agreement is therefore also counted without it. A value “on a cluster” is a hybrid's on the slab, corrected to the named method on a cluster that is cut from it, and so isn't independent of that hybrid's."], "members": [{"member": "Sn(iPr)(NMe₂)₃", "note": "Its own record lists a doubt.", "r²SCAN+rVV10": -1.4, "HSE06-D3(BJ)": -1.39, "rev-vdW-DF2": -1.33, "RPBE": 0.14, "ωB97M-V on a cluster": -1.36}, {"member": "SnMe(NMe₂)₃", "note": "Its own record lists a doubt.", "r²SCAN+rVV10": -1.35, "HSE06-D3(BJ)": -1.42, "rev-vdW-DF2": -1.33, "RPBE": -0.23, "ωB97M-V on a cluster": -1.42}], "agreement": {"margin": 0.03, "all methods but RPBE and ωB97M-V on a cluster": {"on_each_member's_sign": {"agree": 2, "disagree": 0}, "on_each_pair's_order": {"agree": 0, "disagree": 0, "too_close_to_tell": 1}}, "all methods": {"on_each_member's_sign": {"agree": 1, "disagree": 1}, "on_each_pair's_order": {"agree": 0, "disagree": 1}}, "HSE06-D3(BJ) against r²SCAN+rVV10": {"on_each_member's_sign": {"agree": 2, "disagree": 0}, "on_each_pair's_order": {"agree": 0, "disagree": 0, "too_close_to_tell": 1}, "mean_difference": -0.03, "mean_absolute_difference_as_percent_of_the_mean_size": 2.9, "mean_absolute_difference_in_changes_between_members_as_percent_of_their_mean_size": 160.0}, "rev-vdW-DF2 against r²SCAN+rVV10": {"on_each_member's_sign": {"agree": 2, "disagree": 0}, "on_each_pair's_order": {"agree": 0, "disagree": 0, "too_close_to_tell": 1}, "mean_difference": 0.045, "mean_absolute_difference_as_percent_of_the_mean_size": 3.3, "mean_absolute_difference_in_changes_between_members_as_percent_of_their_mean_size": 100.0}, "RPBE against r²SCAN+rVV10": {"on_each_member's_sign": {"agree": 1, "disagree": 1}, "on_each_pair's_order": {"agree": 0, "disagree": 1}, "mean_difference": 1.33, "mean_absolute_difference_as_percent_of_the_mean_size": 96.7, "mean_absolute_difference_in_changes_between_members_as_percent_of_their_mean_size": 840.0}, "ωB97M-V on a cluster against r²SCAN+rVV10": {"on_each_member's_sign": {"agree": 2, "disagree": 0}, "on_each_pair's_order": {"agree": 0, "disagree": 1}, "mean_difference": -0.015, "mean_absolute_difference_as_percent_of_the_mean_size": 4.0, "mean_absolute_difference_in_changes_between_members_as_percent_of_their_mean_size": 220.0}}}, {"quantity": "the reaction energy, in eV", "methods_and_checks": ["Plane-wave PAW DFT on slabs in VASP 6.6.1, with no zero-point terms. A learned potential proposed the structures, r²SCAN+rVV10 converged them, and any other method is a single point on those. This sort of step missed our check against measurements. Against 4 measured apparent activation energies, of silanes with silica's OH and of water with Al–CH₃, with zero-point terms added, r²SCAN+rVV10 was off by 0.27 eV on average (31% of their mean size), and too low in 2. On the same structures the error was 0.26 eV (30%) in HSE06-D3(BJ), 0.28 eV (33%) in rev-vdW-DF2, 0.48 eV (56%) in RPBE. Of 5 differences over 0.3 eV between those cases, r²SCAN+rVV10 had the right sign in 3, and was off by 0.45 eV (55%) on average. One reference was measured in supercritical CO₂, and one is our slope through two measured rates. No barrier of a metal precursor, or on a nitride, was checked. As a rough test of energies, one molecule's ligand exchanges in r²SCAN+rVV10 released this share of a whole cycle's measured heat, which includes the film's condensation: 72% for Al₂O₃. These checks, and any counts of repeated searches, are from calculations in our DFT code, another code. On our DFT code's structures for 81 cases, VASP's barriers and energies differed from that code's by a mean 0.016 eV in r²SCAN+rVV10 (1.4% of their mean size), by 0.009 eV or less in HSE06-D3(BJ) and RPBE (under 1%), and by 0.031 eV in rev-vdW-DF2 (3%). In the 38 quickest of 64 cases that were repeated whole, r²SCAN+rVV10's values differed by a median 0.013 eV (1%). But three of those searches ended with another path or site, and had values up to fourfold, or 1.5 eV, apart. RPBE has no dispersion term, so can put a state that dispersion binds, as it does a large adsorbed molecule, far too high. The methods' agreement is therefore also counted without it. A value “on a cluster” is a hybrid's on the slab, corrected to the named method on a cluster that is cut from it, and so isn't independent of that hybrid's."], "members": [{"member": "Sn(iPr)(NMe₂)₃", "note": "Its own record lists a doubt.", "r²SCAN+rVV10": -1.65, "HSE06-D3(BJ)": -1.68, "rev-vdW-DF2": -1.55, "RPBE": -0.49}, {"member": "SnMe(NMe₂)₃", "note": "Its own record lists a doubt. In RPBE another of its products lies lower.", "r²SCAN+rVV10": -1.48, "HSE06-D3(BJ)": -1.52, "rev-vdW-DF2": -1.39, "RPBE": -0.68}], "agreement": {"margin": 0.03, "all methods but RPBE": {"on_each_member's_sign": {"agree": 2, "disagree": 0}, "on_each_pair's_order": {"agree": 1, "disagree": 0}}, "all methods": {"on_each_member's_sign": {"agree": 2, "disagree": 0}, "on_each_pair's_order": {"agree": 0, "disagree": 1}}, "HSE06-D3(BJ) against r²SCAN+rVV10": {"on_each_member's_sign": {"agree": 2, "disagree": 0}, "on_each_pair's_order": {"agree": 1, "disagree": 0}, "mean_difference": -0.035, "mean_absolute_difference_as_percent_of_the_mean_size": 2.2, "mean_absolute_difference_in_changes_between_members_as_percent_of_their_mean_size": 5.9}, "rev-vdW-DF2 against r²SCAN+rVV10": {"on_each_member's_sign": {"agree": 2, "disagree": 0}, "on_each_pair's_order": {"agree": 1, "disagree": 0}, "mean_difference": 0.095, "mean_absolute_difference_as_percent_of_the_mean_size": 6.1, "mean_absolute_difference_in_changes_between_members_as_percent_of_their_mean_size": 5.9}, "RPBE against r²SCAN+rVV10": {"on_each_member's_sign": {"agree": 2, "disagree": 0}, "on_each_pair's_order": {"agree": 0, "disagree": 1}, "mean_difference": 0.98, "mean_absolute_difference_as_percent_of_the_mean_size": 62.6, "mean_absolute_difference_in_changes_between_members_as_percent_of_their_mean_size": 211.8}}}]}